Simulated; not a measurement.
{"formula": "BaHg2O2Cl2", "space_group": "P4/mbm", "property": "relaxed structure and formation energy", "method": {"name": "r²SCAN", "program": "dft", "known_error": "On oxides and halides in our tests, it missed measured formation enthalpies by 0.07 eV per atom and volumes by 1% on average. Its competing phases and elements may have used any of our builds. Put on one zero, their energies agreed within 0.13 meV per atom in nine of ten, but about one magnetic run in fifty ended in another state."}, "notes": ["A learned potential took the relaxation's first steps, and DFT finished it. No distortion of lower symmetry was looked for, except any that an order of spins or orbitals brings, so the crystal may be unstable against one.", "The values with spin–orbit coupling rest on a further run, with no atom moved. All the others leave it out.", "The hull is built from a list of measured and predicted phases of these elements, in the same method. Most of those were relaxed by a learned potential and then loosely by DFT, which in a few left the potential's cell as it was.", "A label such as Cl1 counts that element's sites, in the structure's order.", "The formation energy is relative to bcc Ba, solid Hg, O₂ molecules and Cl₂ molecules.", "Our list of phases has no other structure of this formula, so none was compared.", "The gap in r²SCAN is typically 20 to 30% too narrow, by our tests."], "structure": {"cell": {"a": 11.906, "c": 4.343}, "sites": [["Ba", "4g", 0.1361, 0.6361, 0], ["Hg", "8j", 0.078, 0.1727, 0.5], ["O", "8j", 0.086, 0.7714, 0.5], ["Cl", "2a", 0, 0, 0], ["Cl", "2c", 0, 0.5, 0.5], ["Cl", "4g", 0.329, 0.829, 0]], "relaxed_in": "r²SCAN", "before_relaxation": {"source": "a calculated one from the Materials Project", "space_group": "P4/mbm", "cell": {"a": 12.134, "c": 4.375}, "sites": [["Ba", "4g", 0.136, 0.636, 0], ["Hg", "8j", 0.0778, 0.1729, 0.5], ["O", "8j", 0.0863, 0.7712, 0.5], ["Cl", "2a", 0, 0, 0], ["Cl", "2c", 0, 0.5, 0.5], ["Cl", "4g", 0.3274, 0.8274, 0]]}}, "values": {"formation_energy_eV_per_atom": -1.517, "energy_above_hull_meV_per_atom": 0, "cohesive_energy_eV_per_atom": 3.12, "band_gap_eV": 2.15, "gap_is_direct": false, "least_direct_gap_eV": 2.24, "density_g_per_cm3": 6.92, "volume_Å3_per_atom": 21.99, "magnetic_order": "none", "formation_energy_with_spin_orbit_eV_per_atom": -1.518, "band_gap_with_spin_orbit_eV": 2.09, "least_direct_gap_with_spin_orbit_eV": 2.09, "dimensions_of_bonding": 3, "is_polar": false, "nearest_neighbours_Å": {"Hg–O": 2.06, "Ba–O": 2.77, "Hg–Cl": 3.07, "Ba–Cl": 3.16}, "neighbours": {"Ba": "4 O at 2.77 Å and 5 Cl (2 at 3.16, 1 at 3.25 and 2 at 3.68 Å)", "Hg": "2 O at 2.06 and 2.07 Å (169° apart) and 4 Cl (2 at 3.07 and 2 at 3.13 Å)", "O": "2 Hg at 2.06 and 2.07 Å (101° apart) and 2 Ba at 2.77 Å", "Cl1": "8 Hg at 3.13 Å", "Cl2": "4 Ba at 3.16 Å", "Cl3": "4 Hg at 3.07 Å and 3 Ba (1 at 3.25 and 2 at 3.68 Å)"}, "shortest_distances_of_other_pairs_Å": {"Hg–Hg": 3.19}, "lowest_mixture_of_other_formulas": [{"formula": "HgO", "space_group": "Pnma", "share_of_atoms": 0.571, "formation_energy_eV_per_atom": -0.403, "structure_is_from": "the Materials Project"}, {"formula": "BaCl2", "space_group": "Fm-3m", "share_of_atoms": 0.429, "formation_energy_eV_per_atom": -2.951, "structure_is_from": "the Materials Project"}], "energy_above_that_mixture_meV_per_atom": -22}, "notes_on_the_results": {"notes": ["Through its 4 O and 5 Cl, Ba shares faces with 3 Ba, edges with 8 Hg, and corners with 6 Ba and 4 Hg. Through its 2 O and 4 Cl, Hg shares faces with 2 Hg, edges with 4 Ba and 4 Hg, and corners with 2 Ba and 8 Hg (Hg–Cl–Hg 119 to 180°).", "The BaCl₂ in the mixture lies 4 meV per atom below its usual form, which is in space group Pnma (COD 1528836).", "The relaxed crystal is itself among the listed phases, one from the Materials Project, and the Materials Project or the COD lists a sample in its space group.", "No moments survive from a start with parallel spins.", "The band gap is indirect, from M to Γ. The least direct gap lies at Γ."]}, "run_times": {"relaxation_and_ground_state": ["The learned potential PET-MAD, first guess at the structure, which DFT may not use (28 atoms): 14 s on 4 vCPUs (AMD EPYC).", "r²SCAN single point, 2 runs (28 atoms): 16 s (12 k-points) and 37 s (16 k-points, spin-polarised) on 4 vCPUs (AMD EPYC).", "r²SCAN relaxation, 2 runs (28 atoms): 18 s (80 k-points, 2 steps) and 20 s (16 k-points, 7 steps) on 16 vCPUs (AMD EPYC).", "r²SCAN single point with band energies (28 atoms, 16 k-points, bands at 24 k-points): 15 s on 16 vCPUs (AMD EPYC).", "r²SCAN single point with band energies (28 atoms, 16 k-points, bands at 6 k-points): 22 s on 4 vCPUs (AMD EPYC).", "r²SCAN+SOC single point with band energies (28 atoms, 12 k-points, bands at 9 k-points): 29 s on 16 vCPUs (AMD EPYC).", "Together these used 28 vCPU-minutes."]}}